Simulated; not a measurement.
{"material": "amorphous B₇₄N₂₆ at 3.061 g/cm³", "nominal_atomic_percent": {"B": 74.0, "N": 26.0}, "how_its_cells_were_made": "Learned potentials (NEPs) cooled 6 melts of about 100 atoms (starting temperature 3800 to 4600 K) at 8.7 to 36 K/ps, at the stated density. Of several coolings of each, the amorphous one of lowest energy was annealed by the learned potential PET-MAD. The amorphous ones were 6 from NEP89. VASP, in r²SCAN+rVV10 without spin, then relaxed each glass's atoms at 0 K. Springs hindered gas molecules from forming while it was hot. The density is an input. So fast a quench leaves far more dangling bonds than a real film has, and the composition may really crystallise or unmix.", "cell": "Number 4 of 6. One cell's values scatter about the glass's.", "atoms_in_the_cell": {"B": 74, "N": 26}, "structure": {"method": "A learned potential's quench, last relaxed in r²SCAN+rVV10 by our DFT code.", "cubic_cell_side_angstrom": 8.579, "positions_angstrom": {"B": [[2.43, 0.43, 1.31], [8.23, 3.31, 4.43], [3.64, 7.68, 3.49], [3.32, 1.39, 5.52], [7.08, 7.84, 7.22], [1.1, 4.42, 0.31], [4.24, 4.96, 5.52], [1.16, 1.64, 0.84], [4.26, 0.1, 4.68], [7.84, 7.24, 4.18], [2.04, 8.31, 2.87], [7.5, 0.41, 4.09], [4.73, 2.66, 5.39], [1.54, 4.56, 5.47], [6.25, 6.09, 3.58], [2.14, 0.61, 6.42], [3.56, 2.68, 3.37], [3.09, 0.93, 3.67], [2.12, 6.78, 3.56], [4.59, 6.84, 7.06], [5.9, 0.66, 4.68], [1.77, 5.17, 3.58], [4.42, 6.8, 2.15], [7.97, 5.44, 2.07], [2.38, 3.08, 5.7], [1.62, 1.61, 5.24], [0.16, 4.62, 3.46], [5.9, 7.37, 6.14], [0.85, 0.38, 7.47], [1.62, 6.92, 7.01], [7.41, 3.4, 5.84], [6.25, 5.27, 5.14], [7.14, 3.61, 0.47], [7.66, 2.11, 3.17], [0.69, 2.21, 2.43], [7.97, 5.28, 7.25], [5.57, 4.29, 7.29], [4.8, 2.71, 0.42], [5.24, 1.24, 1.58], [2.83, 4.14, 4.39], [1.91, 3.59, 2.93], [6.17, 3.16, 2.98], [1.59, 3.2, 1.3], [0.79, 0.44, 2.0], [6.29, 0.72, 2.91], [1.34, 1.07, 3.56], [3.68, 0.85, 7.31], [6.13, 1.72, 7.36], [0.71, 3.01, 5.77], [6.88, 2.18, 1.67], [6.24, 6.12, 0.33], [3.76, 5.17, 0.28], [4.95, 1.15, 5.97], [5.58, 4.47, 1.98], [1.97, 6.1, 1.94], [8.55, 2.68, 7.31], [7.66, 0.9, 5.72], [2.74, 2.02, 0.75], [4.58, 4.64, 4.01], [7.13, 4.31, 3.81], [0.57, 7.39, 5.66], [3.15, 7.18, 5.11], [7.6, 0.92, 0.45], [0.63, 6.02, 4.54], [0.07, 1.63, 4.52], [5.29, 8.51, 0.4], [2.84, 7.74, 0.34], [6.87, 7.84, 2.07], [2.34, 5.49, 6.8], [0.69, 5.74, 6.28], [3.22, 3.25, 1.83], [0.14, 7.07, 0.41], [3.17, 3.35, 7.2], [3.7, 1.57, 2.11]], "N": [[7.25, 2.1, 6.51], [6.5, 0.44, 8.12], [2.03, 7.81, 5.87], [7.49, 6.57, 8.09], [8.36, 3.99, 8.14], [4.48, 3.79, 6.4], [2.58, 4.6, 7.98], [5.95, 3.09, 8.17], [5.03, 5.55, 2.91], [3.23, 6.37, 1.15], [1.32, 7.65, 8.21], [3.6, 6.11, 6.07], [8.15, 8.31, 1.31], [6.79, 4.64, 6.39], [6.44, 6.76, 4.92], [6.77, 4.93, 1.18], [4.91, 3.12, 3.94], [8.31, 8.38, 6.49], [0.68, 5.8, 1.19], [3.61, 2.18, 8.13], [4.05, 8.08, 7.98], [7.38, 6.65, 2.84], [0.25, 1.49, 8.26], [5.05, 5.61, 8.02], [5.68, 7.27, 1.22], [4.33, 4.0, 1.16]]}}, "density": {"method": "It's an input.", "g_per_cm3": 3.06}, "pressure": {"method": "The static pressure at that density, in r²SCAN+rVV10 by our DFT code.", "known_error": "It was within 1.5 GPa of VASP's in 19 films. It depends on the quench, and isn't a prediction of a deposited film's stress.", "caution": "Some of these results are doubtful; see the notes after them.", "gpa": 14.5, "notes_on_the_results": {"caution": ["At this density the quenched network is strongly compressed, so the values below aren't those of a film that is free of stress."]}}, "thermal_conductivity": {"method": "Calculated by the harmonic theory of Allen and Feldman, in r²SCAN+rVV10 without spin, by our plane-wave PAW DFT code. That relaxed the cell's atoms again at its volume, to 0.003 eV/Å, and found its force constants by perturbation theory, at 500 eV and the k-point (¼, ¼, ¼). They were interpolated to 4×4×4 wavevectors. The long-ranged forces of the Born charges are left out in this cell, and the levels there are smeared by 0.05 eV. A mode's diffusivity sums its couplings to the others by the heat flux, and we gave that sum's delta function a Gaussian's standard deviation of 2.5 meV, which is four spacings of the lower half of the modes. The modes have Bose–Einstein statistics, and the structure is frozen at every temperature. Anharmonicity, the long free paths of sound waves, any electrons' heat and a film's interfaces are left out.", "known_error": "It failed its check, and can read far too low. For 17 films of silicon nitride, silicon and carbon at room temperature, it gave a median 0.7 of the measured value, and 0.4 to 1.0 for eight in ten. It told them apart no better than one constant does. Hydrogenated silicon came out at a third of the measured value, and a bulk diamond-like carbon at under a tenth. Three carbon films read 0.8 to 1.5 at room temperature, and 0.4 to 0.9 at 100 K.", "cautions": ["Some of these results are doubtful; see the notes after them."], "at_300_k_w_per_m_k": 2.32, "along_x_y_and_z_at_300_k_w_per_m_k": [2.17, 2.41, 2.37], "by_temperature_w_per_m_k": {"100 K": 0.518, "150 K": 1.02, "200 K": 1.52, "250 K": 1.96, "300 K": 2.32, "400 K": 2.83, "500 K": 3.15, "600 K": 3.35}, "notes_on_the_results": {"cautions": ["In this cell, halving or doubling the Gaussian changes the value at 300 K by 15%.", "In this cell, halving or doubling the Gaussian changes the value at 100 K by 43%.", "Its response to a field was very uneven, or off by over 10% by the program's estimate, so it was run again without the field."]}}, "run_times": ["r²SCAN+rVV10 relaxation, perturbation theory with a field and Allen–Feldman sums in our DFT code (100 atoms): 337 s on 16 vCPUs (AMD EPYC).", "r²SCAN+rVV10 relaxation, perturbation theory and Allen–Feldman sums in our DFT code (100 atoms): 195 s on 16 vCPUs (AMD EPYC)."]}